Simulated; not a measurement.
{"formula": "YRhIrGe2", "space_group": "I-4m2", "property": "plasma frequency and Fermi velocity", "method": {"name": "r²SCAN", "program": "The DFT code and BoltzTraP2 26.3.1", "known_error": "In our tests on 28 metals, its plasma frequencies missed the measured ones by 13% in the median and were mostly too high, most of all in the magnets Fe and FeSn, at 1.7 and 2.6 times the measured."}, "notes": ["BoltzTraP2 interpolated the bands from 210 irreducible k-points. The sums over the Fermi surface are at 300 K, without spin–orbit coupling. The plasma frequency is Drude's, unscreened. All electrons are taken to have one mean free path λ, which isn't calculated. Correlations that make electrons heavier are left out."], "values": {"plasma_frequency_eV": 4.25, "rms_fermi_velocity_1e5_m_per_s": 5.47, "resistivity_times_mean_free_path_1e-16_ohm_m2": 17.2, "lowest_plasma_frequency_eV": 3.52, "highest_plasma_frequency_eV": 5.42, "resistivity_times_mean_free_path_along_best_axis_1e-16_ohm_m2": 11.5, "resistivity_times_mean_free_path_along_worst_axis_1e-16_ohm_m2": 22.8}, "structure": {"cell": {"a": 4.12, "c": 10.286}, "sites": [["Y", "2a", 0, 0, 0], ["Rh", "2c", 0, 0.5, 0.25], ["Ir", "2d", 0, 0.5, 0.75], ["Ge", "4e", 0, 0, 0.3783]], "relaxed_in": "r²SCAN", "starting_structure": "a calculated one from the Alexandria database"}, "ground_state": {"method": "r²SCAN", "program": "dft", "energy_above_hull_meV_per_atom": 3, "magnetic_order": "none"}, "notes_on_the_results": {"notes": ["The plasma frequency is 3.52 eV in the ab plane and 5.42 along c, with a root mean square of 4.25. On their own k-mesh, these sums have 0.40 states per eV and atom at the Fermi level.", "The resistivity times λ is 22.8 × 10⁻¹⁶ Ω m² in the ab plane and 11.5 along c, with a harmonic mean of 17.2."]}, "run_times": {"this_property": ["r²SCAN single point with band energies, 3 runs (5 atoms, 512 k-points): from 16 s (bands at 89 k-points) to 27 s (bands at 320 k-points) on 4 vCPUs (AMD EPYC), summing to 63 s.", "BoltzTraP2, band interpolation and Boltzmann transport, 2 runs (5 atoms, 3 bands): 6 s (89 irreducible k-points) and 6 s (210 irreducible k-points) on 4 vCPUs (AMD EPYC).", "Together these used 5.0 vCPU-minutes."]}}